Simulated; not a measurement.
{"formula": "Li3LaBi2", "space_group": "P-3m1", "property": "band gap", "method": {"name": "HSE06, without phonons or spin–orbit coupling, but for the values that name the coupling", "program": "dft"}, "notes": ["The change that spin–orbit coupling makes to the gap is from HSE06 made self-consistent with it.", "In our tests on 16 gaps under 4 eV, HSE06 with the coupling was 0.2 eV narrower than measured on average, and it can be 1 eV narrower in an ionic crystal."], "caution": "Some of these results are doubtful; see the notes after them.", "values": {"band_gap_eV": 0.35, "gap_type": "indirect", "valence_top_at": "Γ", "conduction_bottom_at": "L", "least_direct_gap_eV": 1.1, "least_direct_gap_at": "L", "band_gap_with_spin_orbit_eV": 0.0}, "structure": {"cell": {"a": 4.733, "c": 7.604}, "sites": [["Li", "1a", 0, 0, 0], ["Li", "2d", "1/3", "2/3", 0.1416], ["La", "1b", 0, 0, 0.5], ["Bi", "2d", "1/3", "2/3", 0.7563]], "relaxed_in": "r²SCAN", "starting_structure": "a measured one from the Crystallography Open Database"}, "ground_state": {"method": "r²SCAN", "program": "dft", "energy_above_hull_meV_per_atom": 0, "band_gap_eV": 0.42, "band_gap_with_spin_orbit_eV": 0.0, "magnetic_order": "none"}, "notes_on_the_results": {"notes": ["With the coupling, any gap is under 0.05 eV."], "on_the_method": {"known_error": "In our tests on 27 semiconductors to which it gave under 1 eV, HSE06 missed the measured gap by 0.2 eV on average."}}, "run_times": {"this_property": ["HSE06 single point (6 atoms, 144 k-points): 14 s on 16 vCPUs (AMD EPYC).", "HSE06+SOC single point (6 atoms, 144 k-points): 3.1 min on 16 vCPUs (AMD EPYC).", "Together these used 53 vCPU-minutes."]}}